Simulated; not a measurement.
{"formula": "TlAsS2", "space_group": "P2_1/c", "property": "Bader charges", "method": {"name": "r²SCAN+rVV10, with Bader's analysis of the density", "program": "our DFT code", "known_error": "In our tests on over 100 crystals, our DFT code's and VASP's mean charges of an element differed by 0.01 e in the median, and by about 0.3 e at most, in perchlorates, where our DFT code's match a calculation with all the electrons."}, "notes": ["Sites are numbered by element in the order of the structure's list, and are given only where an element's atoms differ by 0.05 e or more.", "A Bader charge is not an oxidation state: in a salt it's usually smaller, and in an alloy it also counts how the atoms share the space.", "Our own script averages the atoms' charges, and gives any maximum of the density on a bond between two like atoms of a non-metal or metalloid to those atoms.", "The values leave out spin–orbit coupling.", "The remaining notes are on the crystal's structure and ground state.", "The gap in r²SCAN+rVV10 is typically 20 to 30% too narrow, by our tests."], "caution": "The crystal's structure or ground state is in some doubt; see the notes after the results.", "structure": {"cell": {"a": 6.097, "b": 11.36, "c": 12.3, "beta": 104.65}, "sites": [["Tl", "4e", 0.165, 0.1864, 0.0539], ["Tl", "4e", 0.2677, 0.5572, 0.8992], ["As", "4e", 0.2244, 0.6648, 0.1941], ["As", "4e", 0.4635, 0.0886, 0.8632], ["S", "4e", 0.1874, 0.5577, 0.6497], ["S", "4e", 0.2679, 0.0388, 0.681], ["S", "4e", 0.2788, 0.6851, 0.3754], ["S", "4e", 0.421, 0.2109, 0.3319]], "relaxed_in": "r²SCAN+rVV10", "starting_structure": "a measured one from the Crystallography Open Database"}, "values": {"mean_charges_e": {"Tl": 0.61, "As": 0.84, "S": -0.73}, "charges_of_unlike_sites_e": {"S1": -0.77, "S2": -0.69, "S3": -0.77, "S4": -0.67}, "mean_basin_volumes_Å3": {"Tl": 29.5, "As": 20.0, "S": 26.8}}, "ground_state": {"method": "r²SCAN+rVV10", "program": "our DFT code", "energy_above_hull_meV_per_atom": 0, "magnetic_order": "none"}, "notes_on_the_results": {"notes": ["The remaining notes are on the crystal's structure and ground state.", "Learned potentials relaxed some other structures of this formula and put them higher, and DFT didn't calculate them, so one may still be lower."]}, "run_times": {"this_property": ["Our DFT code, r²SCAN+rVV10 single point with Bader charges (32 atoms, 54 k-points): 43 s on 16 vCPUs (AMD EPYC)."]}}